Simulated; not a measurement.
{"formula": "YNbO4", "space_group": "C2/c", "property": "point defect", "of": {"defect": "Nb vacancy"}, "method": {"name": "HSE06 supercell at one k-point, with the atoms held where r²SCAN left them after a search in PBEsol, and corrected for its size", "program": "VASP 6.6.1, with our DFT code for the band gap and the permittivities, and pydefect 0.10.1 for the correction", "known_error": "This sort of defect wasn't checked systematically, but donors' levels deeper than 0.1 eV were 0.3 eV from measured ones on average, and anion vacancies' 0.5 eV."}, "notes": ["Charges from +3 to −5 were calculated, in a supercell of 60 atoms whose images lie 9.8 Å apart. There, at one mean-value k-point, away from Γ, VASP relaxed 72 defect structures with PBEsol, and then, with r²SCAN, the best at each charge that the defect held. A relaxation stops, often at its first step in the second functional, once it is predicted to gain under 4 meV more in the first or 8 meV in the second, and that gain is counted. One that runs out of steps may have up to 50 meV left. The size correction (after Kumagai and Oba) uses a static permittivity of 13 to 30 by axis.", "Only the nearest neighbours are listed, so longer bonds may be left out.", "The remaining notes are on the crystal's structure and ground state.", "In a wide-gap oxide of Ti, V, Nb, Ta, Mo or W, the gap in r²SCAN is typically 0 to 15% below the measured edge of absorption, by our tests."], "caution": "Some of these results are doubtful; see the notes after them.", "structure": {"cell": {"a": 7.084, "b": 10.984, "c": 5.093, "beta": 131.81}, "sites": [["Y", "4e", 0, 0.1284, 0.25], ["Nb", "4e", 0, 0.6081, 0.25], ["O", "8f", 0.1604, 0.2896, 0.6617], ["O", "8f", 0.2469, 0.4676, 0.2016]], "relaxed_in": "r²SCAN", "starting_structure": "a measured one from the Crystallography Open Database"}, "values": {"host_band_gap_eV": 5.24, "stable_charges": null, "transition_levels": [{"charges": "+3/+2", "above_valence_band_eV": 0.02, "below_conduction_band_eV": 5.22}, {"charges": "+2/0", "above_valence_band_eV": 1.42, "below_conduction_band_eV": 3.82}, {"charges": "0/-1", "above_valence_band_eV": 2.15, "below_conduction_band_eV": 3.09}, {"charges": "-1/-2", "above_valence_band_eV": 2.45, "below_conduction_band_eV": 2.79}, {"charges": "-2/-5", "above_valence_band_eV": null, "below_conduction_band_eV": null}]}, "ground_state": {"method": "r²SCAN", "program": "our DFT code", "energy_above_hull_meV_per_atom": 0, "magnetic_order": "none"}, "notes_on_the_results": {"notes": ["VASP then ran HSE06 on ten of the defect's structures and on the perfect cell, with the atoms held. Those are the states that were stable in r²SCAN or might become so, and the hybrid hasn't tested any other charge. The valence-band top is the perfect cell's highest level, moved by r²SCAN's step from its k-point to the true top, and the gap of 5.2 eV is HSE06's by our DFT code.", "The study in r²SCAN has these doubts. The closed shell at a charge of −3 came out unstable beside a stable open one, from whose structure it wasn't started. So a lower form or spin of it may have been missed, and its energy and levels aren't settled. That charge may be the lowest in mid-gap, so the energy there isn't settled. With the Fermi level at the conduction-band bottom, Y on Nb's site and a distant vacancy of Y together cost 0.9 eV less, so there this vacancy may turn into such a pair. The hybrid ran only on its structures, so a level beside a charge of −3 isn't settled here either.", "As the Fermi level rises through the gap, the defect's charge seems to go from +3 to +2, then 0, then −1, then −2, then −5. (+3/+2) lies 0.02 eV above the valence-band top and 5.22 eV below the conduction-band bottom. (+2/0) lies 1.42 eV above the valence-band top and 3.82 eV below the conduction-band bottom. It takes more than one electron at once (negative U), and there the charge +1 lies 0.18 eV higher. (0/−1) lies 2.15 eV above the valence-band top and 3.09 eV below the conduction-band bottom. (−1/−2) lies 2.45 eV above the valence-band top and 2.79 eV below the conduction-band bottom. (−2/−5) isn't settled, and came out 2.70 eV above the valence-band top and 2.53 eV below the conduction-band bottom. It takes more than one electron at once (negative U), and there the charge −3 lies 0.18 eV higher and −4 lies 0.39 eV higher.", "Counting from the valence-band top, the study from r²SCAN's energies, in the same gap, has (+3/+2) at 0.43 eV; (+2/0) at 1.33 eV; (0/−1) at 2.20 eV; (−1/−2) at 2.34 eV; (−2/−5) at 2.61 eV. Not all of that study's levels are settled.", "At a charge of −5, its 4 nearest O (at first 1.85 to 1.92 Å away) move about 0.35 Å outwards. At a charge of −2, with one unpaired electron and 93% of the atoms' spin on two O, one O atom nearby moves 1.2 Å, and then has 1 O at 1.34 Å, while 2 other O atoms move 0.6 Å. At a charge of −1, one O atom nearby moves 2.1 Å, into the empty site, and then has 2 O at 1.46 Å. At a charge of 0, with one unpaired electron and 91% of the atoms' spin on three O, one O atom nearby moves 2.0 Å, into the empty site, and then has 2 O at 1.36 Å. At a charge of +2, with one unpaired electron and 79% of the atoms' spin on two O, one O atom nearby moves 1.9 Å, into the empty site, and then has 2 O at 1.33 to 1.39 Å, and 5 atoms have between them formed 3 O–O bonds of 1.33 to 1.51 Å.", "At a charge of +3, HSE06 leaves a force of 2.1 eV/Å, net of any in the perfect cell, on an atom, so that state might gain up to some tenths of an eV by relaxing.", "At a charge of −3 or above, the vacancy's holes can bond the anions around it in many ways. So further starting structures brought those anions together, or moved one towards the empty site. The most promising new structures, if any, were also relaxed in r²SCAN, and count where it finds them clearly lower. A still lower one isn't ruled out. That near the valence-band top, and at so high a charge, (+3/+2) may not lie in the gap at all, given the error of the correction for the cell's size. At a charge of −5 the correction for the cell's size is 2.9 eV. It takes the charge as a point, and hasn't been tested here at so high a charge, so what rests on that state is less sure than usual.", "In the study in r²SCAN, the last hole at a charge of +3 is bound hardly more deeply, if at all, than one that traps itself in the perfect crystal, which gains 0.35 eV with its self-interaction avoided. So it may belong or pass to the host, and that charge may not be stable. In such a compound of Nb, HSE06's gap may be too wide as well as too narrow, and the levels' depths err with it."]}, "run_times": {"this_property": ["Our DFT code, r²SCAN single point (12 atoms, 75 k-points): 4 s on 4 vCPUs (Intel Xeon 6975P-C).", "Our DFT code, HSE06 single point with band energies (12 atoms, 45 k-points, bands at 6 k-points): 52 s on 16 vCPUs (AMD EPYC).", "Our DFT code, r²SCAN single point with band energies (12 atoms, 128 k-points, bands at 4 k-points): 11 s on 4 vCPUs (AMD EPYC).", "Our DFT code, r²SCAN DFPT Γ-point phonons, permittivity and Born charges with their ground state (12 atoms, 75 k-points, further k-points of its own for the field's response): 19 s on 16 vCPUs (AMD EPYC).", "pydefect, finite-size charge corrections, 94 runs: 2 to 4 s each on 4 vCPUs, summing to 4.0 min.", "Its runs, timed or not, include those on the perfect crystal, and the semilocal search for the defect's structures."]}}